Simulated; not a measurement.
{"formula": "CuZnCr4Se8", "space_group": "F-43m", "property": "magnetic moments under pressure", "method": {"name": "r²SCAN, from cells of slightly less and more volume with the shape and atoms relaxed, at 0 K", "program": "dft", "known_error": "In our tests of r²SCAN on three strongly magnetic metals, the net moment's fall with pressure was within 12% of the measured one in two of them, but three times too small in YFe₂, and in 29 crystals whose d ln m/d ln V was 1 or more, another meta-GGA found no magnetic order in half, and typically differed by a factor of two in the rest."}, "notes": ["The remaining notes are on the crystal's structure and ground state.", "Without a U, r²SCAN can turn an insulating sulfide or selenide with moments into a metal, as r²SCAN did GaV₄S₈ in our tests, though most such metals had no gap in HSE06 either.", "r²SCAN can give a metal moments that are too large, or that the real one lacks, and can choose the wrong order."], "structure": {"cell": {"a": 10.459}, "sites": [["Cu", "4a", 0, 0, 0], ["Zn", "4c", 0.25, 0.25, 0.25], ["Cr", "16e", 0.6265, 0.6265, 0.6265], ["Se", "16e", 0.3843, 0.3843, 0.3843], ["Se", "16e", 0.8677, 0.8677, 0.8677]], "relaxed_in": "r²SCAN", "starting_structure": "a calculated one from the Materials Project"}, "values": {"log_moment_slope_with_log_volume": 0.54, "hydrostatic_bulk_modulus_GPa": 78.7}, "ground_state": {"method": "r²SCAN", "program": "dft", "energy_above_hull_meV_per_atom": 5, "magnetic_order": "ferromagnetic"}, "notes_on_the_results": {"notes": ["With 2% less and more volume (steps of 0.02 in ln V), and the shape and atoms relaxed, in the same magnetic order, the pressure changes by +1.65 and −1.50 GPa, which is a bulk modulus of 78.7 GPa.", "The integral of the spin density's size, which is 1.05 μB per atom, changes by −1.07% when squeezed and by +1.10% when stretched, so d ln m/d ln V is 0.54. The net moment changes by −0.002 and 0.000 μB per formula unit.", "The remaining notes are on the crystal's structure and ground state.", "The ground state's Fermi level lies about 0.3 eV below a gap of about 0.6 eV, with 1 hole between them for every 14 atoms."]}, "run_times": {"this_property": ["r²SCAN relaxation in a fixed cell, 3 runs (14 atoms, 7×7×7 k-mesh, spin-polarised): from 24 s (1 step) to 42 s (3 steps) on 16 vCPUs (AMD EPYC), summing to 1.7 min."]}}